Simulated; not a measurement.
{"series": "Ions by the loss of X from WF4X, in the gas", "what_changes": "the ligand X", "about": "These values are gathered from the members' own records, and the series may have further members that aren't given here. A pair of members is compared in the methods that have both. The methods disagree on it if two put it in opposite orders, each by more than any stated margin, and it's otherwise too close to tell if one is within that margin. Signs are counted likewise. A percentage is null where the mean size is within the margin. Agreement between methods doesn't show that they're right.", "quantities": [{"quantity": "the threshold at 0 K of dissociative attachment, with the electron on what is lost, in eV", "methods_and_checks": ["A threshold is the least energy that an electron has to bring for the parts at rest, with no barrier or resonance calculated, and a negative one means that the step gives out energy. Single points in PySCF, in a triple-zeta basis with diffuse functions (quadruple zeta for CCSD(T)), on ωB97X-D3(BJ) structures, with a shared spin–orbit shift and, unless the value is vertical, zero-point energy. A member may never have been made. Each ion has the lowest form that any start reached. Other isomers weren't searched for, and may lie lower. Thresholds of attachment aren't checked against measurements."], "members": [{"member": "e⁻ + WHF4 → WF4 + H⁻ (X = H)", "ωB97M-V": 1.52, "PBE0-D3(BJ)": 1.78, "r²SCAN-D4": 1.75, "B2GP-PLYP-D3(BJ)": 1.75, "CCSD(T)": 1.54}, {"member": "e⁻ + WF5 → WF4 + F⁻ (X = F)", "ωB97M-V": 1.25, "PBE0-D3(BJ)": 1.47, "r²SCAN-D4": 1.59, "B2GP-PLYP-D3(BJ)": 1.29, "CCSD(T)": 1.2}, {"member": "e⁻ + WF4Cl → WF4 + Cl⁻ (X = Cl)", "ωB97M-V": -0.42, "PBE0-D3(BJ)": -0.13, "r²SCAN-D4": -0.08, "B2GP-PLYP-D3(BJ)": -0.25, "CCSD(T)": -0.4}, {"member": "e⁻ + WF4(NH2) → WF4 + NH2⁻ (X = NH2, amido)", "ωB97M-V": 2.88, "PBE0-D3(BJ)": 3.17, "r²SCAN-D4": 3.14, "B2GP-PLYP-D3(BJ)": 3.01, "CCSD(T)": 2.82}, {"member": "e⁻ + WF4(OH) → WF4 + OH⁻ (X = OH, hydroxo)", "ωB97M-V": 2.19, "PBE0-D3(BJ)": 2.46, "r²SCAN-D4": 2.51, "B2GP-PLYP-D3(BJ)": 2.27, "CCSD(T)": 2.12}], "agreement": {"margin": 0.05, "all methods": {"on_each_member's_sign": {"agree": 5, "disagree": 0}, "on_each_pair's_order": {"agree": 10, "disagree": 0}}, "PBE0-D3(BJ) against ωB97M-V": {"on_each_member's_sign": {"agree": 5, "disagree": 0}, "on_each_pair's_order": {"agree": 10, "disagree": 0}, "mean_difference": 0.266, "mean_absolute_difference_as_percent_of_the_mean_size": 16.1, "mean_absolute_difference_in_changes_between_members_as_percent_of_their_mean_size": 2.3}, "r²SCAN-D4 against ωB97M-V": {"on_each_member's_sign": {"agree": 5, "disagree": 0}, "on_each_pair's_order": {"agree": 10, "disagree": 0}, "mean_difference": 0.298, "mean_absolute_difference_as_percent_of_the_mean_size": 18.0, "mean_absolute_difference_in_changes_between_members_as_percent_of_their_mean_size": 4.0}, "B2GP-PLYP-D3(BJ) against ωB97M-V": {"on_each_member's_sign": {"agree": 5, "disagree": 0}, "on_each_pair's_order": {"agree": 10, "disagree": 0}, "mean_difference": 0.13, "mean_absolute_difference_as_percent_of_the_mean_size": 7.9, "mean_absolute_difference_in_changes_between_members_as_percent_of_their_mean_size": 6.2}, "CCSD(T) against ωB97M-V": {"on_each_member's_sign": {"agree": 5, "disagree": 0}, "on_each_pair's_order": {"agree": 10, "disagree": 0}, "mean_difference": -0.028, "mean_absolute_difference_as_percent_of_the_mean_size": 2.7, "mean_absolute_difference_in_changes_between_members_as_percent_of_their_mean_size": 3.4}}}, {"quantity": "the threshold at 0 K of dissociative ionisation, in eV", "methods_and_checks": ["A threshold is the least energy that an electron has to bring for the parts at rest, with no barrier or resonance calculated, and a negative one means that the step gives out energy. Single points in PySCF, in a triple-zeta basis with diffuse functions (quadruple zeta for CCSD(T)), on ωB97X-D3(BJ) structures, with a shared spin–orbit shift and, unless the value is vertical, zero-point energy. A member may never have been made. Each ion has the lowest form that any start reached. Other isomers weren't searched for, and may lie lower. The check that follows covers only the members that are marked as within it. On 16 measured thresholds of dissociative ionisation (of halomethanes, three hydrides and three carbonyls), ωB97M-V is off by a mean of 0.25 eV (2.1%), which passes the limit of 3% that was set beforehand, as do its trends."], "members": [{"member": "e⁻ + WHF4 → WF4⁺ + H + 2 e⁻ (X = H)", "ωB97M-V": 11.34, "PBE0-D3(BJ)": 11.17, "r²SCAN-D4": 11.12, "B2GP-PLYP-D3(BJ)": 11.22, "CCSD(T)": 11.36}, {"member": "e⁻ + WF5 → WF4⁺ + F + 2 e⁻ (X = F)", "ωB97M-V": 13.65, "PBE0-D3(BJ)": 13.5, "r²SCAN-D4": 13.57, "B2GP-PLYP-D3(BJ)": 13.6, "CCSD(T)": 13.64}, {"member": "e⁻ + WF4Cl → WF4⁺ + Cl + 2 e⁻ (X = Cl)", "ωB97M-V": 12.23, "PBE0-D3(BJ)": 12.2, "r²SCAN-D4": 12.19, "B2GP-PLYP-D3(BJ)": 12.22, "CCSD(T)": 12.22}, {"member": "e⁻ + WF4(NH2) → WF4⁺ + NH2 + 2 e⁻ (X = NH2, amido)", "ωB97M-V": 12.62, "PBE0-D3(BJ)": 12.52, "r²SCAN-D4": 12.37, "B2GP-PLYP-D3(BJ)": 12.61, "CCSD(T)": 12.64}, {"member": "e⁻ + WF4(OH) → WF4⁺ + OH + 2 e⁻ (X = OH, hydroxo)", "ωB97M-V": 12.96, "PBE0-D3(BJ)": 12.84, "r²SCAN-D4": 12.82, "B2GP-PLYP-D3(BJ)": 12.97, "CCSD(T)": 13.0}], "agreement": {"margin": 0.05, "all methods": {"on_each_member's_sign": {"agree": 5, "disagree": 0}, "on_each_pair's_order": {"agree": 10, "disagree": 0}}, "PBE0-D3(BJ) against ωB97M-V": {"on_each_member's_sign": {"agree": 5, "disagree": 0}, "on_each_pair's_order": {"agree": 10, "disagree": 0}, "mean_difference": -0.114, "mean_absolute_difference_as_percent_of_the_mean_size": 0.9, "mean_absolute_difference_in_changes_between_members_as_percent_of_their_mean_size": 6.2}, "r²SCAN-D4 against ωB97M-V": {"on_each_member's_sign": {"agree": 5, "disagree": 0}, "on_each_pair's_order": {"agree": 10, "disagree": 0}, "mean_difference": -0.146, "mean_absolute_difference_as_percent_of_the_mean_size": 1.2, "mean_absolute_difference_in_changes_between_members_as_percent_of_their_mean_size": 10.5}, "B2GP-PLYP-D3(BJ) against ωB97M-V": {"on_each_member's_sign": {"agree": 5, "disagree": 0}, "on_each_pair's_order": {"agree": 10, "disagree": 0}, "mean_difference": -0.036, "mean_absolute_difference_as_percent_of_the_mean_size": 0.3, "mean_absolute_difference_in_changes_between_members_as_percent_of_their_mean_size": 5.6}, "CCSD(T) against ωB97M-V": {"on_each_member's_sign": {"agree": 5, "disagree": 0}, "on_each_pair's_order": {"agree": 10, "disagree": 0}, "mean_difference": 0.012, "mean_absolute_difference_as_percent_of_the_mean_size": 0.2, "mean_absolute_difference_in_changes_between_members_as_percent_of_their_mean_size": 2.4}}}, {"quantity": "the threshold at 0 K of dissociative attachment, with the electron on what remains, in eV", "methods_and_checks": ["A threshold is the least energy that an electron has to bring for the parts at rest, with no barrier or resonance calculated, and a negative one means that the step gives out energy. Single points in PySCF, in a triple-zeta basis with diffuse functions (quadruple zeta for CCSD(T)), on ωB97X-D3(BJ) structures, with a shared spin–orbit shift and, unless the value is vertical, zero-point energy. A member may never have been made. Each ion has the lowest form that any start reached. Other isomers weren't searched for, and may lie lower. Thresholds of attachment aren't checked against measurements."], "members": [{"member": "e⁻ + WHF4 → WF4⁻ + H (X = H)", "ωB97M-V": 0.24, "PBE0-D3(BJ)": 0.38, "r²SCAN-D4": 0.51, "B2GP-PLYP-D3(BJ)": 0.26, "CCSD(T)": 0.21}, {"member": "e⁻ + WF5 → WF4⁻ + F (X = F)", "ωB97M-V": 2.55, "PBE0-D3(BJ)": 2.71, "r²SCAN-D4": 2.96, "B2GP-PLYP-D3(BJ)": 2.65, "CCSD(T)": 2.49}, {"member": "e⁻ + WF4Cl → WF4⁻ + Cl (X = Cl)", "ωB97M-V": 1.13, "PBE0-D3(BJ)": 1.4, "r²SCAN-D4": 1.58, "B2GP-PLYP-D3(BJ)": 1.27, "CCSD(T)": 1.07}, {"member": "e⁻ + WF4(NH2) → WF4⁻ + NH2 (X = NH2, amido)", "ωB97M-V": 1.52, "PBE0-D3(BJ)": 1.72, "r²SCAN-D4": 1.76, "B2GP-PLYP-D3(BJ)": 1.66, "CCSD(T)": 1.49}, {"member": "e⁻ + WF4(OH) → WF4⁻ + OH (X = OH, hydroxo)", "ωB97M-V": 1.86, "PBE0-D3(BJ)": 2.05, "r²SCAN-D4": 2.21, "B2GP-PLYP-D3(BJ)": 2.01, "CCSD(T)": 1.85}], "agreement": {"margin": 0.05, "all methods": {"on_each_member's_sign": {"agree": 5, "disagree": 0}, "on_each_pair's_order": {"agree": 10, "disagree": 0}}, "PBE0-D3(BJ) against ωB97M-V": {"on_each_member's_sign": {"agree": 5, "disagree": 0}, "on_each_pair's_order": {"agree": 10, "disagree": 0}, "mean_difference": 0.192, "mean_absolute_difference_as_percent_of_the_mean_size": 13.2, "mean_absolute_difference_in_changes_between_members_as_percent_of_their_mean_size": 5.6}, "r²SCAN-D4 against ωB97M-V": {"on_each_member's_sign": {"agree": 5, "disagree": 0}, "on_each_pair's_order": {"agree": 10, "disagree": 0}, "mean_difference": 0.344, "mean_absolute_difference_as_percent_of_the_mean_size": 23.6, "mean_absolute_difference_in_changes_between_members_as_percent_of_their_mean_size": 10.5}, "B2GP-PLYP-D3(BJ) against ωB97M-V": {"on_each_member's_sign": {"agree": 5, "disagree": 0}, "on_each_pair's_order": {"agree": 10, "disagree": 0}, "mean_difference": 0.11, "mean_absolute_difference_as_percent_of_the_mean_size": 7.5, "mean_absolute_difference_in_changes_between_members_as_percent_of_their_mean_size": 5.6}, "CCSD(T) against ωB97M-V": {"on_each_member's_sign": {"agree": 5, "disagree": 0}, "on_each_pair's_order": {"agree": 10, "disagree": 0}, "mean_difference": -0.038, "mean_absolute_difference_as_percent_of_the_mean_size": 2.6, "mean_absolute_difference_in_changes_between_members_as_percent_of_their_mean_size": 2.4}}}]}